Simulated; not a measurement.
{"formula": "C9H6BrClS", "space_group": "P2_1/c", "property": "refractive index and optical absorption", "method": {"name": "r²SCAN+rVV10 by independent particles, moved to HSE06's gap, without excitons, local fields, phonons or spin–orbit coupling", "program": "dft", "known_error": "In our tests on three crystals of molecules or rare-gas atoms the refractive index was 6 to 9% too high, partly because their relaxed cells are denser than the measured ones."}, "notes": ["Local fields, which are strong in a molecule or a molecular ion, would lower the index most along its bonds, and can halve the birefringence.", "The onsets rest on HSE06's gap, which is too narrow in such crystals, and leave out excitons, which lower a real edge and so take back much of that error, or reverse it. In our two tests, that gap lay 0.3 and 0.4 eV above the measured edge of absorption.", "Coordinates of k are in the reciprocal axes of the conventional cell.", "The remaining notes are on the crystal's structure and ground state.", "In a crystal of molecules, the gap in r²SCAN+rVV10 was typically 35 to 45% narrower than by G₀W₀ in our tests."], "values": {"refractive_index_at_long_wavelengths": 1.93, "electronic_permittivity": 3.71, "refractive_index_at_589_nm": 2.0, "refractive_index_at_589_nm_by_polarisation": {"perpendicular to the ab plane": 1.88, "along b": 1.92, "along a": 2.19}, "birefringence_at_long_wavelengths": 0.254, "birefringence_at_589_nm": 0.302, "abbe_number": 16, "onset_of_direct_absorption_at_1_per_μm_eV": 3.98, "onset_above_band_gap_eV": 0.03, "onset_of_direct_absorption_at_10_per_μm_eV": 4.1, "direct_absorption_at_589_nm_per_μm": 0, "efficiency_of_an_ideal_solar_cell_0.5_μm_thick_by_direct_absorption_percent": 0.0}, "structure": {"cell": {"a": 7.187, "b": 13.255, "c": 9.301, "beta": 97.03}, "sites": [["C", "4e", 0.0241, 0.1865, 0.0185], ["C", "4e", 0.0309, 0.5283, 0.1846], ["C", "4e", 0.0471, 0.1111, 0.9112], ["C", "4e", 0.1229, 0.5906, 0.6772], ["C", "4e", 0.1314, 0.5218, 0.7911], ["C", "4e", 0.1572, 0.7193, 0.4901], ["C", "4e", 0.1767, 0.2235, 0.1246], ["C", "4e", 0.1985, 0.5083, 0.2732], ["C", "4e", 0.2107, 0.0602, 0.8858], ["H", "4e", 0.0285, 0.5827, 0.0977], ["H", "4e", 0.1296, 0.2298, 0.709], ["H", "4e", 0.2136, 0.7259, 0.921], ["H", "4e", 0.2615, 0.5071, 0.8599], ["H", "4e", 0.2695, 0.1643, 0.1715], ["H", "4e", 0.3432, 0.0744, 0.9514], ["S", "4e", 0.3053, 0.6618, 0.6244], ["Br", "4e", 0.3516, 0.1861, 0.53], ["Cl", "4e", 0.3994, 0.572, 0.2374]], "relaxed_in": "r²SCAN+rVV10", "starting_structure": "a measured one from the Crystallography Open Database"}, "ground_state": {"method": "r²SCAN+rVV10", "program": "dft", "energy_above_hull_meV_per_atom": 159, "magnetic_order": "none"}, "notes_on_the_results": {"notes": ["Every transition is moved up by 0.70 eV, which makes the least direct gap 3.98 eV, as in HSE06. The band gap in HSE06 is 3.95 eV, and without phonons nothing is absorbed between the two.", "The transition across r²SCAN+rVV10's least direct gap, at a point near k = (0.11, 0.17, 0), is weak: its Kane energy 2|p|²/m is 0.12 eV, as a mean over polarisations. The first transition at that point whose mean Kane energy is 1 eV or more lies 0.13 eV higher.", "The polarisations' onsets lie close together: their spread, from where one reaches 1 per μm to where all do, is 0.05 eV.", "Up to 11 eV, the mean ε₂, smoothed by 0.1 eV, has 5 peaks, of which the lowest in energy and the most prominent are 5.1 at 4.3 eV, 5.5 at 4.8 eV, 5.1 at 5.2 eV and 2.4 at 6.7 eV.", "The remaining notes are on the crystal's structure and ground state.", "Its volume ends 6% smaller than in the measured structure from which it began. The calculation leaves out thermal and zero-point expansion."]}, "run_times": {"this_property": ["HSE06 single point with band energies (72 atoms, 6 k-points, bands at 7 k-points): 30 s on 32 vCPUs (Intel Xeon).", "r²SCAN+rVV10 single point with independent-particle optics (72 atoms, 24 k-points, 320 bands, k·p interpolation between the k-points): 83 s on 16 vCPUs (Intel Xeon).", "r²SCAN+rVV10 single point with independent-particle optics (72 atoms, 24 k-points, 1 k-point for the optics, 107 empty bands): 68 s on 16 vCPUs (Intel Xeon).", "Together these used 56 vCPU-minutes."]}}